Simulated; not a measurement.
{"formula": "La2Mo2O7", "space_group": "I4_1/a", "property": "vacancy", "of": {"defect": "O vacancy", "charge": 0}, "method": {"name": "r²SCAN+U (U = 2.7 eV on Mo) supercell, relaxed in a fixed cell", "program": "dft", "known_error": ""}, "notes": ["Only the neutral defect was calculated, though in a crystal with a gap a charged one may cost less.", "An element's sites are numbered in the order in which the structure lists them.", "The remaining notes are on the crystal's structure and ground state.", "The gap in r²SCAN+U may be too narrow, but a U on Mo or W can also open a gap in a crystal that is really a metal.", "r²SCAN+U can choose the wrong magnetic order, or give one to a crystal that really has none.", "With a U, an order of the d orbitals can distort a crystal far more than it really does."], "structure": {"origin_choice": 2, "cell": {"a": 7.515, "c": 10.624}, "sites": [["La", "8c", 0, 0, 0], ["Mo", "8d", 0, 0, 0.5], ["O", "4a", 0, 0.25, 0.125], ["O", "8e", 0, 0.25, 0.4219], ["O", "16f", 0.204, 0.0441, 0.6319]], "relaxed_in": "r²SCAN+U (U = 2.7 eV on Mo)", "starting_structure": "a calculated one from the Alexandria database"}, "values": {"formation_energy_with_its_atom_put_in_its_element_eV": null, "element_as": null, "change_of_net_moment_muB": null}, "ground_state": {"method": "r²SCAN+U", "program": "dft", "energy_above_hull_meV_per_atom": 0, "magnetic_order": "ferromagnetic"}, "notes_on_the_results": {"notes": ["Its energy isn't settled. It changes how the orbitals are filled over 5.1 Å away, so the supercell has left the crystal's state. In a supercell of 88 atoms that repeats every 10.6 Å, the calculation gave 5.02 eV for the vacancy on O3, against O₂'s fitted energy. The cell's net moment changed by +2.00 μB. A lone vacancy's energy in this crystal may be very different, so nothing here counts as a value. A learned potential (PET-OMat) gave DFT its first guess.", "The remaining notes are on the crystal's structure and ground state.", "The crystal's relaxation began in space group Fd-3m with 22 atoms in the primitive cell, and didn't keep that symmetry.", "The gap depends on the magnetic order: on the k-points of the final runs in r²SCAN+U, an order with opposed spins at +16.7 meV per Mo has a gap about 0.3 eV wider than the given order's."]}, "run_times": {"this_property": ["The learned potential PET-OMat, relaxations of a supercell with a vacancy (87 atoms, 3 defect positions): 74 s on 16 vCPUs (AMD EPYC).", "r²SCAN+U relaxation in a fixed cell, 9 runs (16 k-points, spin-polarised): from 4.1 min (87 atoms, 6 steps) to 35 min (87 atoms, 15 steps) on 16 vCPUs (Intel Xeon), summing to 2.5 h.", "r²SCAN+U single point (22 atoms, 4×4×4 k-mesh, spin-polarised): 43 s on 4 vCPUs (Intel Xeon).", "r²SCAN+U single point, 2 runs (spin-polarised): 14 s (22 atoms, 128 k-points) and 8.2 min (87 atoms, 32 k-points) on 16 vCPUs (Intel Xeon).", "Together these used 42 vCPU-hours.", "Its runs, timed or not, include those on the perfect crystal, but not any shared ones behind its element's energy."]}}